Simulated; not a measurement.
{"material": "amorphous SiO₂/largely crystalline HfO₂ with an oxide layer of 75% Rb and 25% Ta", "family": "dipole layers between amorphous silica and largely crystalline hafnia", "design": {"dopant": "Ta", "codopant": "Rb", "share": 75}, "added_cations_1e14_per_cm2": {"Rb": 5.44, "Ta": 1.81}, "method": "Learned potentials made this structure. NEP89 quenched the two films, and PET-MAD relaxed them, and then, with every mass set to 25 u, melted the middle of the stack at 5000 K, held it at 3200 K for 4.5 ps, cooled it to 1400 K in 9 ps and then to 100 K, and relaxed it. r²SCAN at 500 eV (PAW, Γ point, dipole correction) then relaxed it for up to 12 steps, towards 0.12 eV/Å. Atoms tagged 0 stayed where the potentials put them, and those tagged 2 moved as one body. The undoped stacks' and crystalline oxides' values were calculated beforehand in the DFT code, with the same PAW files. A threshold shift is the vacuum step of a blank, which is the same stack with a layer of HfO₂, less this stack's.", "check_against_measurements": "This method missed its check: for six elements, differences between mean shifts were 0.32 V off, where 0.25 was allowed and predicting no change gives 0.44. That supports a large change's direction, and not its size. The other quantities are unchecked. No measured shift was compared for Rb.", "limits": "There is no silicon channel, gate metal or fixed charge, and the layer was put at the interface by hand. The potentials have no explicit long-range electrostatics. PET-MAD's energies favour large dipoles more than r²SCAN's do, so it probably exaggerates differences between layers. The slab's free faces can set its gap. The melt's height is fixed by an assumed volume for each oxide, which the added thickness mostly repeats.", "note": "This is one small glass. Its step scatters from glass to glass by 0.6 to 1.2 V, depending on the layer, so only the mean of many is a prediction. A state's shares are as the DFT code divides it among the atoms, and another division would give other shares.", "zero_of_the_shifts": "The blank only adds HfO₂ to HfO₂, which should shift nothing, yet its vacuum step lies 0.26 ± 0.05 V from that of the stack with no layer, for an unknown cause. So the zero of these shifts is unsure by about that much, and those from the blank were mostly more negative than the measured ones.", "threshold_shift_of_all_cells_V": {"mean": -1.514, "standard_error": 0.102, "cells": 122, "mean_from_the_stack_with_no_layer": -1.242}, "r2SCAN": {"vacuum_step_hafnia_less_silica_eV": 0.472, "slab_gap_eV": 3.606, "highest_filled_state_shares": {"Si": 0.0, "O": 0.93, "Hf": 0.05, "Rb": 0.03, "Ta": 0.0}, "lowest_empty_state_shares": {"Si": 0.22, "O": 0.7, "Hf": 0.0, "Rb": 0.08, "Ta": 0.0}, "threshold_shift_V": -2.088, "largest_force_left_eV_per_angstrom": 0.49, "dopants": {"Rb": {"effective_coordination_number": 5.2, "oxygen_bond_angstrom": 2.875, "share_of_its_oxygens_on_Si": 0.33, "share_of_its_oxygens_on_Hf": 0.62}, "Ta": {"effective_coordination_number": 4.31, "oxygen_bond_angstrom": 1.922, "share_of_its_oxygens_on_Si": 0.0, "share_of_its_oxygens_on_Hf": 0.82}}, "Si_O_Si_bridges": 47, "oxygens_on_one_Si": 2, "O_O_bonds": 0}, "structure_from_the_learned_potentials": {"cell_angstrom": [10.5, 10.5, 29.0], "elements": "Si O Si O O O O O O Si O O O O Si Si O Si O Si O O O O Si O Si Si O O Si O O Si Si Si O O O Si O Si O O O Si Si Si Si O O O O O O O O O O O Si Si O O Si O O Si O O O O Hf O O O O O O O O O O O Hf Hf Hf O Hf O O O O O Hf Hf O O Hf O Hf O O O Hf O O O O Hf Hf O O Hf O O O O Hf Hf O O Hf Hf O O Hf O O Hf O O O Hf Hf O O O Hf O Hf O Hf O O Rb O O O Rb Ta O O Ta Rb O Rb O Rb Rb", "tags": "1110101011001010111000011000011000001001101011011110011011100010000111001111212221121112122211122121222212112221222121112112111221111221122122221111111111111111", "positions_angstrom": [[4.787, 9.754, 11.255], [9.042, 9.849, 11.83], [2.226, 8.7, 11.256], [9.895, 1.526, 5.961], [3.437, 2.844, 12.538], [2.95, 8.216, 5.239], [3.643, 8.86, 12.073], [3.954, 6.67, 8.663], [9.458, 3.658, 12.325], [9.021, 2.258, 13.143], [7.539, 0.433, 5.192], [5.524, 9.154, 5.164], [1.426, 7.284, 11.505], [8.316, 4.594, 7.604], [7.629, 9.394, 11.202], [4.426, 3.384, 8.486], [2.067, 2.286, 10.276], [7.226, 4.553, 8.752], [10.394, 0.941, 10.063], [0.412, 2.685, 6.504], [1.203, 8.597, 7.15], [1.874, 0.763, 8.128], [1.94, 2.366, 6.087], [7.26, 6.034, 9.439], [8.006, 6.32, 10.839], [10.326, 4.081, 5.939], [7.068, 9.426, 5.634], [8.041, 10.284, 8.233], [0.317, 2.795, 8.132], [5.124, 8.862, 9.92], [10.379, 0.234, 11.528], [9.375, 7.399, 7.184], [2.1, 6.208, 6.733], [9.219, 7.242, 5.566], [4.06, 9.236, 5.893], [2.875, 1.327, 6.938], [10.278, 1.297, 12.74], [3.12, 4.274, 8.158], [8.546, 5.795, 5.242], [8.014, 3.671, 11.503], [6.256, 9.859, 11.977], [1.636, 7.568, 5.96], [7.639, 7.788, 11.315], [5.764, 4.244, 8.133], [7.774, 3.517, 9.916], [3.52, 2.245, 11.091], [8.265, 1.59, 6.069], [4.01, 8.293, 8.888], [0.481, 6.768, 10.256], [4.535, 3.062, 10.069], [7.602, 10.067, 9.745], [0.289, 7.352, 5.034], [3.415, 0.221, 5.894], [9.627, 6.047, 10.785], [2.623, 8.729, 9.668], [9.588, 9.929, 7.898], [7.424, 5.167, 11.868], [4.122, 0.688, 11.016], [7.559, 2.287, 12.288], [7.849, 1.303, 7.648], [10.303, 8.498, 7.947], [2.657, 5.803, 8.207], [1.41, 5.902, 9.271], [7.112, 9.356, 7.266], [8.732, 4.411, 6.06], [4.313, 8.902, 7.444], [8.168, 8.371, 5.032], [1.032, 1.723, 9.163], [1.236, 9.884, 11.713], [10.429, 8.098, 9.506], [4.19, 2.051, 7.584], [7.878, 3.098, 5.568], [4.076, 10.043, 18.475], [2.514, 0.929, 18.301], [0.621, 3.282, 19.619], [9.895, 8.628, 18.539], [0.787, 4.341, 23.967], [4.069, 9.708, 16.618], [4.289, 4.342, 23.967], [0.788, 9.59, 23.967], [9.54, 1.932, 21.958], [6.018, 3.346, 18.154], [7.652, 5.523, 16.52], [7.788, 9.589, 23.966], [7.753, 9.915, 18.516], [4.248, 4.732, 18.413], [6.152, 7.342, 19.854], [4.29, 9.59, 23.967], [2.723, 7.232, 19.834], [6.039, 9.907, 22.147], [6.037, 1.934, 21.958], [9.54, 9.907, 22.146], [4.511, 8.476, 19.73], [6.275, 7.429, 14.847], [9.485, 1.419, 16.467], [2.538, 8.44, 23.538], [4.285, 7.15, 23.905], [0.574, 2.816, 16.247], [9.54, 3.19, 23.54], [8.75, 2.151, 14.682], [4.289, 5.775, 22.437], [7.791, 4.34, 23.968], [7.791, 7.148, 23.908], [4.29, 1.9, 23.914], [9.52, 7.078, 19.785], [2.538, 4.659, 22.149], [0.856, 6.446, 20.329], [2.889, 6.201, 18.226], [9.54, 4.654, 22.145], [6.039, 3.19, 23.541], [9.54, 8.439, 23.538], [7.737, 0.733, 20.29], [0.789, 7.148, 23.911], [4.29, 0.528, 22.442], [2.533, 7.186, 21.953], [4.225, 0.824, 20.312], [0.79, 1.899, 23.913], [2.214, 8.866, 18.775], [7.724, 4.577, 18.469], [0.768, 10.178, 18.446], [2.541, 1.937, 21.959], [5.984, 0.451, 18.441], [9.438, 2.178, 19.896], [2.539, 3.192, 23.542], [0.781, 0.746, 20.296], [4.32, 5.952, 20.338], [2.457, 2.27, 19.79], [6.04, 4.657, 22.149], [6.04, 7.183, 21.955], [5.956, 2.052, 19.779], [7.816, 5.922, 20.259], [7.753, 3.262, 20.062], [9.133, 3.127, 17.785], [7.79, 0.525, 22.44], [0.788, 5.777, 22.437], [8.134, 10.413, 16.564], [4.203, 3.298, 19.921], [7.789, 1.898, 23.909], [0.79, 0.527, 22.44], [7.806, 8.473, 20.019], [7.791, 5.774, 22.438], [9.542, 7.182, 21.955], [6.039, 8.44, 23.537], [2.54, 9.911, 22.15], [0.82, 5.479, 16.302], [2.644, 7.564, 15.928], [9.635, 5.538, 18.452], [9.456, 0.747, 18.49], [2.478, 3.652, 18.003], [5.185, 4.95, 13.561], [0.592, 4.191, 17.541], [0.476, 0.061, 16.495], [6.613, 8.192, 17.758], [6.201, 6.677, 16.492], [9.468, 7.692, 15.905], [6.028, 5.858, 18.512], [1.278, 4.23, 13.769], [4.702, 5.513, 16.359], [2.846, 1.475, 15.587], [6.088, 10.181, 14.89]]}, "structure_after_r2SCAN": {"cell_angstrom": [10.5, 10.5, 29.0], "elements": "Si O Si O O O O O O Si O O O O Si Si O Si O Si O O O O Si O Si Si O O Si O O Si Si Si O O O Si O Si O O O Si Si Si Si O O O O O O O O O O O Si Si O O Si O O Si O O O O Hf O O O O O O O O O O O Hf Hf Hf O Hf O O O O O Hf Hf O O Hf O Hf O O O Hf O O O O Hf Hf O O Hf O O O O Hf Hf O O Hf Hf O O Hf O O Hf O O O Hf Hf O O O Hf O Hf O Hf O O Rb O O O Rb Ta O O Ta Rb O Rb O Rb Rb", "tags": "1110101011001010111000011000011000001001101011011110011011100010000111001111212221121112122211122121222212112221222121112112111221111221122122221111111111111111", "positions_angstrom": [[4.814, 9.756, 11.242], [9.047, 9.934, 11.851], [2.26, 8.701, 11.243], [9.895, 1.526, 5.961], [3.45, 2.754, 12.528], [2.95, 8.216, 5.239], [3.665, 8.874, 12.067], [3.954, 6.67, 8.663], [9.804, 3.686, 11.827], [9.5, 2.573, 13.028], [7.539, 0.433, 5.192], [5.524, 9.154, 5.164], [1.468, 7.28, 11.486], [8.316, 4.594, 7.604], [7.653, 9.421, 11.224], [4.426, 3.384, 8.486], [2.085, 2.296, 10.248], [7.22, 4.553, 8.762], [10.411, 0.94, 10.064], [0.412, 2.685, 6.504], [1.203, 8.597, 7.15], [1.874, 0.763, 8.128], [1.94, 2.366, 6.087], [7.257, 6.022, 9.468], [8.036, 6.344, 10.851], [10.326, 4.081, 5.939], [7.068, 9.426, 5.634], [8.041, 10.284, 8.233], [0.317, 2.795, 8.132], [5.152, 8.831, 9.922], [10.416, 0.253, 11.537], [9.375, 7.399, 7.184], [2.1, 6.208, 6.733], [9.219, 7.242, 5.566], [4.06, 9.236, 5.893], [2.875, 1.327, 6.938], [10.453, 1.303, 12.762], [3.12, 4.274, 8.158], [8.546, 5.795, 5.242], [8.191, 3.705, 11.429], [6.271, 9.896, 11.971], [1.636, 7.568, 5.96], [7.673, 7.818, 11.303], [5.764, 4.244, 8.133], [7.724, 3.48, 9.904], [3.536, 2.224, 11.067], [8.265, 1.59, 6.069], [4.03, 8.288, 8.892], [0.51, 6.796, 10.241], [4.542, 3.054, 10.053], [7.618, 10.077, 9.748], [0.289, 7.352, 5.034], [3.415, 0.221, 5.894], [9.651, 6.105, 10.73], [2.646, 8.74, 9.656], [9.588, 9.929, 7.898], [7.597, 5.162, 11.899], [4.128, 0.663, 10.921], [7.894, 2.468, 12.478], [7.849, 1.303, 7.648], [10.303, 8.498, 7.947], [2.657, 5.803, 8.207], [1.408, 5.905, 9.253], [7.112, 9.356, 7.266], [8.732, 4.411, 6.06], [4.313, 8.902, 7.444], [8.168, 8.371, 5.032], [1.039, 1.728, 9.166], [1.239, 9.848, 11.701], [10.474, 8.136, 9.5], [4.19, 2.051, 7.584], [7.878, 3.098, 5.568], [5.012, 10.877, 18.224], [3.456, 1.777, 18.028], [1.569, 4.137, 19.375], [10.816, 9.499, 18.317], [1.733, 5.211, 23.724], [5.001, 10.428, 16.385], [5.235, 5.212, 23.724], [1.734, 10.46, 23.724], [10.486, 2.802, 21.714], [6.978, 4.174, 17.87], [8.56, 6.265, 16.253], [8.734, 10.459, 23.723], [8.712, 10.762, 18.308], [5.171, 5.632, 18.202], [7.106, 8.198, 19.62], [5.236, 10.46, 23.724], [3.657, 8.097, 19.604], [6.985, 10.777, 21.904], [6.983, 2.804, 21.715], [10.486, 10.777, 21.903], [5.464, 9.324, 19.467], [7.432, 8.306, 14.654], [10.412, 2.242, 16.272], [3.484, 9.31, 23.295], [5.231, 8.02, 23.662], [1.51, 3.601, 16.028], [10.486, 4.06, 23.297], [9.543, 3.024, 14.528], [5.235, 6.645, 22.194], [8.737, 5.21, 23.725], [8.737, 8.018, 23.664], [5.236, 2.77, 23.671], [10.465, 7.936, 19.55], [3.484, 5.529, 21.906], [1.798, 7.305, 20.084], [3.795, 7.069, 17.98], [10.486, 5.524, 21.902], [6.985, 4.06, 23.298], [10.486, 9.309, 23.295], [8.68, 1.598, 20.039], [1.735, 8.018, 23.668], [5.236, 1.398, 22.198], [3.479, 8.056, 21.71], [5.156, 1.691, 20.054], [1.736, 2.769, 23.67], [3.146, 9.736, 18.589], [8.681, 5.442, 18.258], [1.71, 11.029, 18.222], [3.487, 2.807, 21.716], [6.917, 1.288, 18.199], [10.39, 3.048, 19.668], [3.485, 4.062, 23.299], [1.729, 1.611, 20.045], [5.257, 6.813, 20.078], [3.419, 3.115, 19.538], [6.986, 5.527, 21.906], [6.986, 8.053, 21.712], [6.897, 2.896, 19.531], [8.768, 6.787, 20.018], [8.69, 4.123, 19.821], [10.08, 3.984, 17.551], [8.736, 1.395, 22.197], [1.734, 6.647, 22.194], [9.041, 11.268, 16.337], [5.155, 4.16, 19.653], [8.735, 2.768, 23.666], [1.736, 1.397, 22.198], [8.744, 9.342, 19.818], [8.737, 6.644, 22.195], [10.488, 8.052, 21.712], [6.985, 9.31, 23.294], [3.486, 10.781, 21.907], [1.701, 6.27, 16.009], [3.604, 8.236, 15.545], [10.578, 6.389, 18.209], [10.404, 1.609, 18.256], [3.42, 4.517, 17.754], [6.987, 4.089, 15.027], [1.537, 5.012, 17.29], [1.372, 0.848, 16.264], [7.629, 9.007, 17.544], [7.19, 7.525, 16.252], [10.408, 8.598, 15.62], [6.984, 6.7, 18.268], [1.769, 4.801, 13.525], [5.661, 6.393, 16.123], [3.614, 2.055, 15.22], [6.968, 10.944, 14.674]]}, "run_times": ["melt and quench of 2 cells with the learned potential PET-MAD, 64 runs (160 atoms): 2,483 to 6,581 s each on 4 vCPUs (AMD EPYC, Intel Xeon).", "r²SCAN relaxation, 122 runs (160 atoms): 119 to 1,539 s each on 16 vCPUs (AMD EPYC, Intel Xeon).", "HSE06 single point, 3 runs (160 atoms): 380 to 467 s each on 16 vCPUs (AMD EPYC)."]}